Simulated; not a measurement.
{"formula": "K4H3Cl", "space_group": "Cmmm", "property": "refractive index and optical absorption", "method": {"name": "r²SCAN+rVV10 by independent particles, moved to HSE06's gap, without excitons, local fields, phonons or spin–orbit coupling", "program": "dft", "known_error": "In our tests on 54 crystals with direct gaps over 1.2 eV, it missed the refractive index measured below the gap by 3% on average, while Abbe numbers were about a quarter too high, and absorption near the edge was often only half the measured."}, "notes": ["The onsets rest on HSE06's gap, which is too narrow in such halides, and leave out excitons, which lower a real edge and so take back part of that error. In our tests on five, that gap lay from 1.5 eV under the measured edge of absorption to 0.3 above it.", "The remaining notes are on the crystal's structure and ground state.", "The gap in r²SCAN+rVV10 is typically 20 to 30% too narrow, by our tests."], "values": {"refractive_index_at_long_wavelengths": 1.57, "electronic_permittivity": 2.47, "refractive_index_at_589_nm": 1.61, "birefringence_at_long_wavelengths": 0.001, "birefringence_at_589_nm": 0.002, "abbe_number": 23, "onset_of_direct_absorption_at_1_per_μm_eV": 4.77, "onset_above_band_gap_eV": 0.02, "onset_of_direct_absorption_at_10_per_μm_eV": 5.04, "direct_absorption_at_589_nm_per_μm": 0, "efficiency_of_an_ideal_solar_cell_0.5_μm_thick_by_direct_absorption_percent": 0.0}, "structure": {"cell": {"a": 8.257, "b": 11.674, "c": 4.116}, "sites": [["K", "4g", 0.2685, 0, 0], ["K", "4j", 0, 0.2587, 0.5], ["H", "2c", 0.5, 0, 0.5], ["H", "4e", 0.25, 0.25, 0], ["Cl", "2d", 0, 0, 0.5]], "relaxed_in": "r²SCAN+rVV10", "starting_structure": "a calculated one from the Alexandria database"}, "ground_state": {"method": "r²SCAN+rVV10", "program": "dft", "energy_above_hull_meV_per_atom": 18, "magnetic_order": "none"}, "notes_on_the_results": {"notes": ["Every transition is moved up by 0.67 eV, which makes the least direct gap 4.76 eV, as in HSE06. That is also its band gap, to within 0.02 eV.", "The transition across r²SCAN+rVV10's least direct gap, at Γ, is allowed: its Kane energy 2|p|²/m is 1.73 eV, as a mean over polarisations (5.2 along a, 0.00 along b and 0.00 along c).", "Some polarisation reaches 1 per μm at 4.76 eV, and at 5.04 eV all of them do, a spread of 0.28 eV. By axis, it is first reached at 4.76 eV along a, 5.04 eV along b and 4.88 eV along c.", "Up to 12 eV, the mean ε₂, smoothed by 0.1 eV, has peaks of 3.5 at 5.6 eV and 2.1 at 9.2 eV."]}, "run_times": {"this_property": ["HSE06 single point with band energies (8 atoms, 45 k-points, bands at 6 k-points): 9 s on 16 vCPUs (Intel Xeon).", "r²SCAN+rVV10 single point with independent-particle optics (8 atoms, 105 k-points, 60 bands, k·p interpolation between the k-points): 16 s on 4 vCPUs (Intel Xeon).", "r²SCAN+rVV10 single point with independent-particle optics (8 atoms, 105 k-points, 1 k-point for the optics, 19 empty bands): 16 s on 4 vCPUs (Intel Xeon).", "Together these used 4.5 vCPU-minutes."]}}